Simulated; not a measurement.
{"formula": "Li2Ba2SbAs", "space_group": "P-6m2", "property": "point defect", "of": {"defect": "Sb on As's site"}, "method": {"name": "DD-RSH-CAM supercell at one k-point, with the atoms held where r²SCAN+rVV10 left them after a search in PBEsol, and corrected for its size", "program": "VASP 6.6.1, with our DFT code for the band gap and the permittivities, and pydefect 0.10.1 for the correction"}, "notes": ["Charges from +2 to −2 were calculated, in a supercell of 48 atoms whose images lie 9.5 Å apart. There, at one mean-value k-point, away from Γ, VASP relaxed 15 defect structures with PBEsol, and then, with r²SCAN+rVV10, the best at each charge that the defect held. A relaxation stops, often at its first step in the second functional, once it is predicted to gain under 4 meV more in the first or 8 meV in the second, and that gain is counted. One that runs out of steps may have up to 50 meV left. The size correction (after Kumagai and Oba) uses a static permittivity of 17 to 29 by axis.", "An electron that might trap itself beside it wasn't sought. Only the nearest neighbours are listed, so longer bonds may be left out.", "The remaining notes are on the crystal's structure and ground state.", "Without spin–orbit coupling, a narrow gap in r²SCAN+rVV10 of a compound of Sb, Te, Hg or Tl can be too wide as well as too narrow.", "With spin–orbit coupling a gap in r²SCAN+rVV10 is usually too narrow, so it needn't be nearer the real one than the gap without."], "structure": {"cell": {"a": 4.76, "c": 8.955}, "sites": [["Li", "1a", 0, 0, 0], ["Li", "1d", "1/3", "2/3", 0.5], ["Ba", "2i", "2/3", "1/3", 0.2402], ["Sb", "1b", 0, 0, 0.5], ["As", "1c", "1/3", "2/3", 0]], "relaxed_in": "r²SCAN+rVV10", "starting_structure": "a calculated one from the Open Quantum Materials Database"}, "values": {"host_band_gap_eV": 1.44, "stable_charges": [0], "transition_levels": []}, "ground_state": {"method": "r²SCAN+rVV10", "program": "our DFT code", "energy_above_hull_meV_per_atom": 14, "magnetic_order": "none"}, "notes_on_the_results": {"notes": ["VASP then ran DD-RSH-CAM on two of the defect's structures and on the perfect cell, with the atoms held. Those are the states that were stable in r²SCAN or might become so, and the hybrid hasn't tested any other charge. The valence-band top is the perfect cell's highest level, moved by r²SCAN's step from its k-point to the true top, and the gap of 1.4 eV is DD-RSH-CAM's by our DFT code. These values leave out spin–orbit coupling, which narrows the ground state's gap by 0.16 eV. DD-RSH-CAM's share of exact exchange falls from 100% at short range to 12% at long range, which is the inverse of the crystal's electronic permittivity, and is half way between at 0.4 Å.", "The defect is neutral at every Fermi level, with no level found in the gap. No positive state was found to be stable in the gap. No negative state was found to be stable in the gap (though the crossing (0/−1) lies only 0.37 eV inside the conduction band).", "Counting from the valence-band top, the study from r²SCAN+rVV10's energies, in HSE06's gap of 1.3 eV, has no level in the gap.", "At a charge of 0, it has 3 Li at 2.84 Å and 6 Ba at 3.55 Å, where As had 3 Li at 2.75 Å and 6 Ba at 3.49 Å."], "on_the_method": {"known_error": "This sort of defect wasn't checked systematically, but donors' levels deeper than 0.1 eV were 0.4 eV from measured ones on average, and anion vacancies' 0.2 eV."}}, "run_times": {"this_property": ["Our DFT code, r²SCAN DFPT permittivity and Born charges with their ground state (6 atoms, 196 k-points, further k-points of its own for the field's response): 29 s on 16 vCPUs (Intel Xeon).", "Our DFT code, RPA@r²SCAN dielectric matrix at one q-point with its ground state (6 atoms, 4 k-points, 733 empty bands, 150 eV screening cutoff): 8 s on 16 vCPUs (AMD EPYC).", "Our DFT code, DD-RSH-CAM single point (6 atoms, 108 k-points): 31 s on 16 vCPUs (Intel Xeon).", "Our DFT code, DD-RSH-CAM's screened stand-in single point with band energies (6 atoms, 108 k-points, bands at 1 k-point): 42 s on 16 vCPUs (Intel Xeon).", "Our DFT code, r²SCAN single point, 2 runs (6 atoms): 8 s (75 k-points) and 16 s (320 k-points) on 4 vCPUs (Intel Xeon).", "Our DFT code, r²SCAN single point with band energies, 3 runs (6 atoms): from 9 s (75 k-points, bands at 18 k-points) to 17 s (75 k-points, bands at 56 k-points) on 4 vCPUs (Intel Xeon), summing to 39 s.", "Our DFT code, HSE06 single point with band energies (6 atoms, 108 k-points, bands at 1 k-point): 53 s on 16 vCPUs (Intel Xeon).", "Our DFT code, r²SCAN DFPT Γ-point phonons, permittivity and Born charges with their ground state (6 atoms, 196 k-points, further k-points of its own for the field's response): 49 s on 16 vCPUs (Intel Xeon).", "pydefect, finite-size charge corrections, 18 runs: 2 to 3 s each on 4 vCPUs, summing to 45 s.", "Its runs, timed or not, include those on the perfect crystal, and the semilocal search for the defect's structures."]}}